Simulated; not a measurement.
{"formula": "CoO", "space_group": "Fm-3m", "property": "the optical frequencies, with the atoms that move in each", "method": {"name": "lattice dynamics at Γ, starting from the crystal as relaxed in r²SCAN+rVV10", "program": "our DFT code", "in_general": "The harmonic frequencies at the zone centre of the primitive cell are calculated in the ground state's own method and magnetic order, for a metal or an insulator. They leave out the longitudinal shift, anharmonicity and the rest of the zone, so they can't show that a crystal is stable. Against 15 or more crystals' measurements, r²SCAN's and HSE06's highest frequency was typically 2 or 3% off, more if soft. Our DFT code gives the force constants, or VASP the forces on displaced atoms, from which our own scripts take them. The scripts impose the crystal's symmetry and the acoustic sum rule, and find the modes."}, "values": {"lowest_optical_vibration_at_Γ_in_cm⁻¹": null, "highest_vibration_at_Γ_without_the_longitudinal_shift_in_cm⁻¹": null}, "structure": {"cell": {"a": 4.216}, "sites": [["Co", "4a", 0, 0, 0], ["O", "4b", 0.5, 0.5, 0.5]], "relaxed_in": "r²SCAN+rVV10", "starting_structure": "a measured one from the Crystallography Open Database"}, "notes_on_the_results": {"notes": ["Optical vibrations: no result. This run in r²SCAN+rVV10, on its own k-mesh, didn't regain the gap that the ground state's run has."]}, "run_times": {"this_calculation": ["Our DFT code, r²SCAN+rVV10 finite-difference Γ-point phonons with their ground state, stopped by an error (4 atoms, 784 k-points, spin-polarised): 40 s on 16 vCPUs (Intel Xeon)."]}}